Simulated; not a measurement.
{"formula": "Ag2AlAsSe4", "space_group": "I-4", "property": "orbital make-up of the electronic states", "method": {"name": "r²SCAN+rVV10, with Löwdin's projections of the states", "program": "our DFT code", "known_error": "In our tests on 61 crystals, our DFT code and VASP agreed within 0.05 eV on a centre and 1 point on a share nine times in ten, but another choice of orbitals often changes a share by 10 to 60% of itself, and typically moves a centre by 0.1 eV, or by 0.3 for an early metal's d and 0.7 for a metal's p."}, "notes": ["Our DFT code projects the states on free atoms' orbitals, made orthogonal by Löwdin's method, and our own script averages over energy, so counts and shares are approximate.", "A shell's centre is the mean energy of the middle 80% of its filled states, over all its element's atoms, and its marks are the means around their 10% and 90% points. Its count includes its share of the bonds, so a formally empty shell has one too.", "Energies are from the valence-band top, and states are counted down to −12 eV, or −17 for Al 3p, As 4s, As 4p and Se 4p. A shell may have gaps between its marks, so its centre is a mean and needn't be a level. Weight in a distant band can pull a mark far out, and the centre too.", "The shares of the highest filled and the lowest empty state are means over any states that are degenerate with them. Those within 0.3 eV can differ, since a flatter band nearby can outweigh that state.", "The rest of the states lies in shells that aren't named, such as most elements' outer s, or in no orbital, as between the atoms. Most metals' empty p shells aren't projected on, so their neighbours' counts and shares take in part of that weight.", "These states are calculated without spin–orbit coupling, which would split Se 4p.", "The remaining notes are on the crystal's structure and ground state.", "r²SCAN+rVV10 puts Cu's and Ag's filled d levels too high, so such a compound's gap is typically 0.6 to 1.1 eV too narrow, and can close."], "structure": {"cell": {"a": 6.054, "c": 11.308}, "sites": [["Ag", "2a", 0, 0, 0], ["Ag", "2c", 0, 0.5, 0.25], ["Al", "2b", 0, 0, 0.5], ["As", "2d", 0, 0.5, 0.75], ["Se", "8g", 0.2304, 0.2342, 0.618]], "relaxed_in": "r²SCAN+rVV10", "starting_structure": "a calculated one from the Alexandria database"}, "values": {"filled_shells": {"Ag 4d": {"electrons_per_atom": 9.8, "centre_eV": -3.67, "lower_mark_eV": -4.7, "upper_mark_eV": -1.9}, "Al 3p": {"electrons_per_atom": 1.7, "centre_eV": null, "lower_mark_eV": null, "upper_mark_eV": -1.9}, "As 4s": {"electrons_per_atom": 2.0, "centre_eV": -10.65, "lower_mark_eV": -14.5, "upper_mark_eV": -1.6}, "As 4p": {"electrons_per_atom": 2.6, "centre_eV": null, "lower_mark_eV": null, "upper_mark_eV": -2.3}, "Se 4p": {"electrons_per_atom": 4.6, "centre_eV": -3.3, "lower_mark_eV": -5.6, "upper_mark_eV": -0.8}}, "shares_within_0.3_eV_of_the_valence_band_top_percent": {"Se 4p": 73, "As 4s": 11, "Ag 4d": 10, "Al 3p": 1, "As 4p": 1, "the rest": 4}, "shares_within_0.3_eV_of_the_conduction_band_bottom_percent": {"As 4p": 45, "Se 4p": 25, "Al 3p": 10, "Ag 4d": 1, "the rest": 19}, "shares_of_the_highest_filled_state_percent": {"Se 4p": 75, "As 4s": 11, "Ag 4d": 10, "As 4p": 1, "the rest": 3}, "shares_of_the_lowest_empty_state_percent": {"As 4p": 47, "Se 4p": 26, "Al 3p": 5, "Ag 4d": 1, "the rest": 20}}, "ground_state": {"method": "r²SCAN+rVV10", "program": "our DFT code", "energy_above_hull_meV_per_atom": 127, "magnetic_order": "none"}, "notes_on_the_results": {"notes": ["Part of Al 3p lies far down, among the s bands, which pull its lower mark down to −13.8 eV, and can pull its centre too, which comes out at −6.69 eV, so neither is given as a value.", "Part of As 4p lies far down, among the s bands, which pull its lower mark down to −9.9 eV, and can pull its centre too, which comes out at −4.50 eV, so neither is given as a value."]}, "run_times": {"this_property": ["Our DFT code, r²SCAN+rVV10 single point with density of states (8 atoms, 5×5×5 k-mesh, 11×11×11 k-mesh for the density of states): 27 s on 16 vCPUs (AMD EPYC)."]}}